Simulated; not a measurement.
{"formula": "Y3Ge5", "space_group": "Fdd2", "property": "surface energy and work function", "of": {"face": "(0 1 0)", "termination": "Ge, with Y at 0.08 Å beneath it as cut"}, "method": {"name": "r²SCAN on a slab", "program": "dft", "known_error": "In our r²SCAN tests, work functions were 0.2 eV too low on average and up to 0.7 (37 faces of 16 crystals), and five elements' mean surface energies within 21% of measurement; compounds' are untested."}, "notes": ["The surface stress is rough: in our test on one face of a metal, it went from 0.8 to 1.9 N/m with the mesh and the thickness.", "The cut breaks 25.2 Y–Ge (2.95 to 3.47 Å) and 5.0 Ge–Ge (2.63 Å) bonds per nm², for the two new faces together.", "The slab is bare and stoichiometric. A learned potential (PET-OMat) chose its cut and starting positions, from which r²SCAN relaxed it. A reconstruction may have been missed, and no other thickness was tried."], "caution": "Some of these results are doubtful; see the notes after them.", "structure": {"cell": {"a": 5.77, "b": 17.347, "c": 13.751}, "sites": [["Y", "8a", 0, 0, 0], ["Y", "16b", 0.0112, 0.1675, 0.5075], ["Ge", "8a", 0, 0, 0.444], ["Ge", "16b", -0.0025, 0.1627, 0.0864], ["Ge", "16b", 0.0569, 0.1845, 0.9057]], "relaxed_in": "r²SCAN", "starting_structure": "a calculated one from the Materials Project", "slab": {"atoms": 32, "thickness_A": 17.3, "surface_cell": {"a": 5.77, "b": 7.46, "gamma": 112.8}}}, "values": {"surface_energy_J_per_m2": 0.82, "work_function_eV": 3.96, "tensile_surface_stress_averaged_over_directions_N_per_m": 0.8, "outer_atoms_move_out_from_slab_middle_A": {"Ge": -0.01}}, "ground_state": {"method": "r²SCAN", "program": "dft", "energy_above_hull_meV_per_atom": 0, "magnetic_order": "none"}, "notes_on_the_results": {"notes": ["Relaxing forms new Ge–Ge bonds of 2.45 Å in place of severed ones.", "It moves Ge atoms by up to 1.4 Å, so the values are of a face that has rearranged, and may no longer end as it was cut.", "The remaining notes are on the crystal's structure and ground state.", "Learned potentials relaxed some other structures of this formula and put them higher, and DFT didn't calculate them, so one may still be lower."]}, "run_times": {"this_property": ["The learned potential PET-OMat, first guess at the structure, which DFT may not use (16 atoms): 10 s on 4 vCPUs (AMD EPYC).", "The learned potential PET-OMat, screening and relaxations of candidate slabs, 3 runs (at most 112 atoms): from 51 s (1 face) to 4.1 min (16 faces) on 16 vCPUs, summing to 6.0 min.", "r²SCAN relaxation in a fixed cell, 5 runs (cell with vacuum): from 5.9 min (32 atoms, 35 k-points, 6 steps) to 27 min (64 atoms, 14 k-points, 5 steps) on 16 vCPUs (AMD EPYC), summing to 97 min.", "r²SCAN single point, 8 runs: from 70 s (16 atoms, 750 k-points) to 9.3 min (64 atoms, 32 k-points, cell with vacuum) on 16 vCPUs (AMD EPYC), summing to 38 min.", "Together these used 37 vCPU-hours.", "These runs were for 5 cuts of its faces together."]}}